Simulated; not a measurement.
{"formula": "Ba3InSe4Cl", "space_group": "I4/mcm", "property": "effective masses", "method": {"name": "r²SCAN+rVV10 without spin–orbit coupling or phonons, as the bare bands' conductivity masses, averaged over each edge's carriers at 300 K", "program": "The DFT code and BoltzTraP2 26.3.1", "known_error": "In our tests against HSE06 with spin–orbit coupling, r²SCAN's mean masses were 8% off for the electrons of 12 semiconductors and 13% off for the holes of nine, which were mostly too light."}, "notes": ["A carrier's mass is the harmonic mean over directions.", "The distance to the next band is the least at one k-point, among the states within 0.1 eV of the edge.", "Spin–orbit coupling on its heavy atoms can change the masses markedly.", "Coordinates of k are in the reciprocal axes of the conventional cell.", "The remaining notes are on the crystal's structure and ground state.", "The gap in r²SCAN+rVV10 is typically 20 to 30% too narrow, by our tests."], "values": {"electron_mass_mₑ": 0.51, "electron_masses_by_direction_mₑ": {"in the ab plane": 0.53, "along c": 0.47}, "electron_density_of_states_mass_mₑ": 0.5, "effective_density_of_conduction_states_at_300_K_per_cm3": 8.8e+18, "conduction_bottom_at": "zone-boundary point k = (0, 0, 1)", "distance_to_the_next_conduction_band_eV": 0.3, "hole_mass_mₑ": 1.3, "hole_masses_by_direction_mₑ": {"in the ab plane": 2.1, "along c": 0.73}, "hole_density_of_states_mass_mₑ": 1.6, "effective_density_of_valence_states_at_300_K_per_cm3": 5e+19, "valence_top_at": "Γ", "distance_to_the_next_valence_band_eV": 0.0}, "structure": {"cell": {"a": 8.527, "c": 15.142}, "sites": [["Ba", "4a", 0, 0, 0.25], ["Ba", "8h", 0.1527, 0.6527, 0], ["In", "4b", 0, 0.5, 0.25], ["Se", "16l", 0.1627, 0.6627, 0.3575], ["Cl", "4c", 0, 0, 0]], "relaxed_in": "r²SCAN+rVV10", "starting_structure": "a measured one from the Crystallography Open Database"}, "ground_state": {"method": "r²SCAN+rVV10", "program": "dft", "energy_above_hull_meV_per_atom": 0, "magnetic_order": "none"}, "run_times": {"this_property": ["r²SCAN+rVV10 single point with band energies, 6 runs (18 atoms, 16 k-points): from 9 s (bands at 18 k-points) to 80 s (bands at 320 k-points) on 16 vCPUs (AMD EPYC), summing to 4.1 min.", "BoltzTraP2, band interpolation and Boltzmann transport (18 atoms, 6 bands, 389 irreducible k-points): 7 s on 4 vCPUs (Intel Xeon).", "Together these used 67 vCPU-minutes."]}}